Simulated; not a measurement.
{"subject": "Diffusion of one Ti adatom at an A step (with a square microfacet) of Pt(111)", "series": ["Adatoms at an A step (with a square microfacet) of Pt(111), in which the adatom changes", "Ti adatoms at an A step (with a square microfacet) of metals' close-packed faces, in which the substrate's metal changes"], "substrate": "The cell has Pt₈₀ and one adatom, in 11.08 × 11.42 Å at 90°, and is 24.5 Å high. It was cut from the fcc crystal (a = 3.918 Å in PBEsol), with close-packed rows along x, and its lowest 40 atoms are held. The slab is the vicinal (3 2 2) face, whose straight steps have no kinks and lie only four or five rows apart. The clean slab was relaxed in each semilocal method, also from one random shake, which found nothing lower by over 0.02 eV. No other reconstruction was tried, whatever the real face does.", "method": {"PBEsol": "Plane-wave PAW in the DFT code, with a cutoff of 420 eV (the middle of a smooth one), 3 × 3 k-points centred on Γ, Gaussian smearing of 0.15 eV extrapolated to zero, and a dipole correction. Sites and saddles were run without spin, unless a test of each found a lower magnetic state. Each site and saddle is converged to 0.03 eV/Å on DFT's own forces, and each saddle's DFT curvature along its path is negative or nearly zero, unless a doubt says otherwise. Forces had an SCF tolerance of 1e-6 eV an atom, which is looser than the default. Each energy had the default, and the program's search for lower electronic states. In a magnetic slab that search keeps the order of the slab's moments.", "r²SCAN+rVV10": "Converged in the same way at its own lattice constant (+0.2%), with a cutoff of 570 eV. Its points began at PBEsol's, and it had no search of its own for other sites or paths.", "RPBE": "Converged in the same way at its own lattice constant (+1.9%), with a cutoff of 420 eV. Its points began at PBEsol's, and it had no search of its own for other sites or paths.", "search": "The learned potential PET-MAD-S v1.6.0 and then PET-OMAD-S v1.0.0, corrected to this case's 34 PBEsol points, proposed the structures. From 19 unlike places it found 6 sites and traced 4 paths between sites, and 3 exchanges with one surface atom, of which DFT followed the lowest if it came within about 0.6 eV of the hops. Every energy here is DFT's, but which sites a saddle joins, and the stability of each point in other directions, rest on that corrected potential.", "left_out": "The energies have no zero-point or thermal part, and no spin–orbit coupling. The cell is neutral, and the surface has no defects but those named."}, "known_errors": ["Against 5 measured barriers along steps, r²SCAN+rVV10's median error is 35% (0.27 eV), and against 10 measured Ehrlich–Schwoebel barriers it is 0.15 eV (120% of their mean size), with 0.68 eV the worst. PBEsol's are 39% and 136%, and RPBE's 30% and 98%. Always guessing the median measured value would err by 18% and 0.05 eV (44%), so both miss our marks. It was noticed afterwards that one measured descent probably counts from a trap at the step's brink. Counted so, r²SCAN+rVV10's median error falls to 0.10 eV (85%), which still misses. Real steps have kinks, at which descent can be easier. On flat faces, mostly of metals, r²SCAN+rVV10's barriers have a median error of 26% against 87 measurements, which misses our mark of 20%.", "Against 26 measured adsorption energies of metal atoms, nearly all on metals, r²SCAN+rVV10's median error is 26% (0.53 eV; always guessing the measured median gives 15%), and it binds too strongly in 21. That misses our mark of 10%.", "A harder search from other starts, begun on another potential, was made for 7 random cases of this sort (1 slower one had not ended, and may do worse). It changed none of 27 barriers by over 0.03 eV, and 1 more had a value in only one of the searches. Rearranged structures are only met by chance, and it met one over 0.1 eV below the usual search's lowest in none of those cases.", "In 4 random cases at steps, one more layer with a finer k-mesh and more vacuum changed barriers by a mean of 0.02 eV (4% of their mean size) and at most 0.05 eV, and adsorption energies by a mean of 0.01 eV (1% or less of their mean size) and at most 0.01 eV. It changed one case's Ehrlich–Schwoebel barriers by more, from +0.09 to -0.06 eV by a hop, and from -0.07 to -0.16 by exchange. Wider terraces weren't tried. "], "meanings": "An adsorption energy is from the clean slab and the free atom, and is negative where the atom binds. The terrace's hop runs along the step, between the first and second rows behind the edge's own. A barrier for descending counts from the lowest site at the brink, or from the terrace's if the brink has none. An Ehrlich–Schwoebel barrier is the descent's saddle less that of the terrace's hop. In an exchange the adatom takes the place of an atom of the edge, and pushes it out to the step's foot. Exchange on the terrace and along the foot isn't covered, though on some (100) faces it is the terrace's easier move.", "doubts": ["Some of these results are doubtful; see the notes after them."], "energies_eV": {"barrier for hopping on the terrace": {"PBEsol": 0.238, "r²SCAN+rVV10": 0.206, "RPBE": 0.196}, "barrier for hopping along the step's foot": {"PBEsol": 0.878, "r²SCAN+rVV10": 0.839, "RPBE": 0.796}, "barrier for descending by a hop": {"PBEsol": 0.842, "r²SCAN+rVV10": 0.861, "RPBE": 0.797}, "Ehrlich–Schwoebel barrier, by a hop": {"PBEsol": 0.622, "r²SCAN+rVV10": 0.715, "RPBE": 0.63}, "barrier for descending by exchange": {"PBEsol": 0.197, "r²SCAN+rVV10": 0.113, "RPBE": 0.09}, "Ehrlich–Schwoebel barrier, by exchange": {"PBEsol": -0.023, "r²SCAN+rVV10": -0.034, "RPBE": -0.077}, "energy at the step's foot, from the terrace": {"PBEsol": -1.203, "RPBE": -1.05}, "adsorption energy at the step's foot": {"PBEsol": -8.494, "r²SCAN+rVV10": -7.698, "RPBE": -7.253}}, "agreement_between_methods": ["The barrier for hopping along the step's foot spans 0.082 eV among these 3 methods, or 10% of their mean size.", "The adsorption energy at the step's foot spans 1.241 eV among these 3 methods, or 16% of their mean size.", "Of descent by a hop and descent by exchange, descent by exchange is lower in PBEsol, r²SCAN+rVV10 and RPBE.", "They agree on the sign of each energy that more than one of them gives."], "rates_per_second": {"about": "At 25, 100, 250 and 400 °C, for crossing one copy of that saddle from the site that its barrier counts from, by transition-state theory with no tunnelling or recrossing. Every method takes PBEsol's prefactors, which treat the adatom alone, on a held slab, as a quantum harmonic oscillator. The prefactors haven't been checked against measurements, and an error of 0.1 eV in a barrier changes a rate 49-fold at 25 °C and 5.6-fold at 400 °C.", "hopping on the terrace": {"prefactor": "4.2e12, 4.2e12, 4.1e12, 4.1e12 (from vibrations of 5.1, 5.3 and 9.8 THz at the site, and 6.8 and 9.6 THz across the saddle)", "PBEsol": "4.0e8, 2.5e9, 2.1e10, 6.8e10", "r²SCAN+rVV10": "1.4e9, 6.9e9, 4.3e10, 1.2e11", "RPBE": "2.0e9, 9.4e9, 5.3e10, 1.4e11", "fastest_over_slowest": "5.1, 3.7, 2.5, 2.1"}, "hopping along the step's foot": {"prefactor": "6.1e12, 6.0e12, 6.0e12, 5.9e12 (from vibrations of 4.9, 5.6 and 8.2 THz at the site, and 4.2 and 9.0 THz across the saddle)", "PBEsol": "8.7e-3, 8.3e0, 2.1e4, 1.6e6", "r²SCAN+rVV10": "4.0e-2, 2.8e1, 4.9e4, 3.1e6", "RPBE": "2.1e-1, 1.1e2, 1.3e5, 6.5e6", "fastest_over_slowest": "24, 13, 6.2, 4.1"}, "descending by a hop": {"prefactor": "3.3e12, 3.3e12, 3.3e12, 3.3e12 (from vibrations of 4.9, 5.1 and 9.4 THz at the site, and 7.7 and 9.2 THz across the saddle)", "PBEsol": "1.9e-2, 1.4e1, 2.6e4, 1.7e6", "r²SCAN+rVV10": "9.3e-3, 7.8e0, 1.7e4, 1.2e6", "RPBE": "1.1e-1, 5.7e1, 7.0e4, 3.6e6", "fastest_over_slowest": "12, 7.3, 4.1, 3"}, "descending by exchange": {"prefactor": "4.2e12, 4.2e12, 4.1e12, 4.1e12 (assumed to be that for hopping on the terrace, so these rates may be tenfold off or more)", "note": "The barrier is under 3 kT from 100 °C in RPBE, and from 250 °C in r²SCAN+rVV10. The motion is then no longer by separate hops, and the rate is only a scale.", "PBEsol": "2.0e9, 9.1e9, 5.2e10, 1.4e11", "r²SCAN+rVV10": "5.1e10, 1.2e11, 3.4e11, 5.9e11", "RPBE": "1.3e11, 2.5e11, 5.6e11, 8.7e11", "fastest_over_slowest": "64, 28, 11, 6.3"}}, "sites_and_saddles_in_PBEsol": {"terrace site": {"nearest_neighbours_A": "2 Pt at 2.32, 1 Pt at 2.33", "distance_beyond_the_edge's_row_A": -3.0, "height_over_the_edge's_row_A": 1.82, "most_displaced_atom_of_the_slab": "Pt, by 0.19 Å", "adatom's_Bader_charge_e": 1.35, "adatom's_Hirshfeld_moment_muB": 0.0, "change_in_the_work_function_eV": -1.03, "atoms_around_the_adatom_A": "Ti 0.00 0.00 0.00; Pt 1.49 -1.11 -1.39; Pt -1.49 -1.11 -1.39; Pt 0.00 1.34 -1.91; Pt 0.00 -3.37 -1.18; Pt 2.79 1.23 -1.95; Pt -2.79 1.23 -1.95; Pt 0.00 -0.85 -3.82"}, "saddle on the terrace": {"energy_over_the_terrace_site_eV": 0.238, "nearest_neighbours_A": "1 Pt at 2.26, 1 Pt at 2.27, 1 Pt at 2.65", "distance_beyond_the_edge's_row_A": -3.45, "height_over_the_edge's_row_A": 1.78, "most_displaced_atom_of_the_slab": "Pt, by 0.30 Å", "adatom's_Bader_charge_e": 1.36, "adatom's_Hirshfeld_moment_muB": 0.0, "change_in_the_work_function_eV": -0.96, "adatom's_rough_share_of_the_motion_along_the_path": 0.89, "atoms_around_the_adatom_A": "Ti 0.00 0.00 0.00; Pt -0.72 -1.70 -1.30; Pt 0.90 0.96 -1.85; Pt -1.93 0.77 -1.65; Pt 2.11 -1.43 -1.23; Pt -0.58 3.12 -2.27; Pt 0.78 -1.27 -3.69; Pt -3.42 -1.53 -1.37; Pt 0.81 -3.84 -1.05; Pt 3.60 0.82 -1.84"}, "site at the brink": {"energy_over_the_terrace_site_eV": 0.018, "nearest_neighbours_A": "3 Pt at 2.33", "distance_beyond_the_edge's_row_A": -0.6, "height_over_the_edge's_row_A": 1.71, "most_displaced_atom_of_the_slab": "Pt, by 0.22 Å", "adatom's_Bader_charge_e": 1.31, "adatom's_Hirshfeld_moment_muB": 0.0, "change_in_the_work_function_eV": -1.04, "atoms_around_the_adatom_A": "Ti 0.00 0.00 0.00; Pt -1.49 -1.07 -1.43; Pt 1.49 -1.07 -1.43; Pt 0.00 1.42 -1.86; Pt -2.77 1.31 -1.85; Pt 2.77 1.31 -1.85; Pt 0.00 -0.89 -3.74"}, "saddle of the descent by a hop": {"energy_over_the_terrace_site_eV": 0.86, "nearest_neighbours_A": "2 Pt at 2.22", "distance_beyond_the_edge's_row_A": 0.87, "height_over_the_edge's_row_A": 1.43, "most_displaced_atom_of_the_slab": "Pt, by 0.25 Å", "adatom's_Bader_charge_e": 1.27, "adatom's_Hirshfeld_moment_muB": 0.0, "change_in_the_work_function_eV": -1.18, "adatom's_rough_share_of_the_motion_along_the_path": 0.93, "atoms_around_the_adatom_A": "Ti 0.00 0.00 0.00; Pt 1.59 0.46 -1.48; Pt -1.59 0.45 -1.48; Pt 0.00 2.73 -1.85; Pt 0.00 0.58 -3.72; Pt 1.39 -1.74 -3.09; Pt -1.39 -1.74 -3.09"}, "saddle of the descent by exchange": {"energy_over_the_terrace_site_eV": 0.215, "nearest_neighbours_A": "1 Pt at 2.24, 1 Pt at 2.34, 1 Pt at 2.52", "distance_beyond_the_edge's_row_A": -0.56, "height_over_the_edge's_row_A": 1.31, "most_displaced_atom_of_the_slab": "Pt, by 1.10 Å, with its neighbours 1 Ti at 2.24 Å", "adatom's_Bader_charge_e": 1.38, "adatom's_Hirshfeld_moment_muB": 0.0, "change_in_the_work_function_eV": -0.76, "adatom's_rough_share_of_the_motion_along_the_path": 0.34, "atoms_around_the_adatom_A": "Ti 0.00 0.00 0.00; Pt -1.14 -1.71 -0.91; Pt 0.83 1.54 -1.56; Pt 2.14 -0.82 -1.06; Pt -1.90 1.37 -1.41; Pt 0.77 -0.77 -3.32; Pt -3.54 -0.84 -1.08; Pt -1.94 -0.77 -3.35; Pt 3.59 1.47 -1.51"}, "site at the step's foot": {"energy_over_the_terrace_site_eV": -1.203, "nearest_neighbours_A": "1 Pt at 2.42, 1 Pt at 2.43, 2 Pt at 2.54, 1 Pt at 2.66", "distance_beyond_the_edge's_row_A": 2.3, "height_over_the_edge's_row_A": -0.1, "most_displaced_atom_of_the_slab": "Pt, by 0.22 Å", "adatom's_Bader_charge_e": 1.46, "adatom's_Hirshfeld_moment_muB": 0.0, "change_in_the_work_function_eV": -0.49, "atoms_around_the_adatom_A": "Ti 0.00 0.00 0.00; Pt 1.46 -0.05 -1.94; Pt -1.46 -0.05 -1.94; Pt -1.38 2.11 -0.30; Pt 1.38 2.11 -0.30; Pt 0.00 -2.29 -1.35; Pt 0.00 2.33 -2.62; Pt -2.79 -2.36 -1.53; Pt 2.79 -2.36 -1.53"}, "saddle along the step's foot": {"energy_over_the_terrace_site_eV": -0.325, "nearest_neighbours_A": "1 Pt at 2.30, 1 Pt at 2.45, 1 Pt at 2.59, 1 Pt at 2.68", "distance_beyond_the_edge's_row_A": 2.99, "height_over_the_edge's_row_A": -0.26, "most_displaced_atom_of_the_slab": "Pt, by 0.33 Å", "adatom's_Bader_charge_e": 1.45, "adatom's_Hirshfeld_moment_muB": 0.0, "change_in_the_work_function_eV": -0.51, "adatom's_rough_share_of_the_motion_along_the_path": 0.87, "atoms_around_the_adatom_A": "Ti 0.00 0.00 0.00; Pt 0.24 0.73 -2.16; Pt -1.21 -1.64 -1.36; Pt 1.58 -1.58 -1.31; Pt 0.21 2.66 -0.28; Pt -2.57 0.65 -1.83; Pt 3.03 0.67 -1.89; Pt -2.56 2.88 -0.30; Pt 0.21 -3.96 -1.08; Pt 0.22 -1.31 -3.94; Pt 2.98 2.88 -0.32; Pt -1.18 3.05 -2.59"}}, "clean_surface": {"work_function_eV": {"PBEsol": 5.7, "r²SCAN+rVV10": 5.69, "RPBE": 5.43}, "largest_Hirshfeld_moment_of_an_atom_muB": {"PBEsol": 0.0, "r²SCAN+rVV10": 0.25, "RPBE": 0.0}}, "free_atom": {"moment_muB": {"PBEsol": 4.0, "r²SCAN+rVV10": 4.0, "RPBE": 3.7}, "note": "Each is that method's lowest state, while the real atom has 2 unpaired electrons (by ASE's table)."}, "notes_on_the_results": {"doubts": ["For the site at the brink and saddle of the descent by a hop, the program warned in r²SCAN+rVV10 that it couldn't confirm the electronic state as the lowest.", "The clean slab is magnetic in r²SCAN+rVV10 (up to 0.25 μB on an atom), but not in PBEsol and RPBE. That magnetism may be an error of the functional, which its values then carry."]}, "run_times": ["r²SCAN+rVV10 relaxation of a bulk metal in the DFT code (1 atoms): 10 s on 8 vCPUs (AMD EPYC).", "r²SCAN+rVV10 relaxation of a clean slab (80 atoms): 2,640 s on 16 vCPUs (AMD EPYC).", "PBEsol relaxation of a bulk metal in the DFT code (1 atoms): 7 s on 8 vCPUs (AMD EPYC).", "PBEsol relaxation of a clean slab, 2 runs (80 atoms): 131 to 319 s each on 16 vCPUs (AMD EPYC).", "search for sites and paths on the learned potential PET-MAD-S v1.6.0 (81 atoms): 531 s on 8 vCPUs (AMD EPYC).", "PBEsol single points that steer the search in the DFT code, 7 runs (81 atoms): 113 to 574 s each on 16 vCPUs (AMD EPYC, Intel Xeon).", "search for sites and paths on the learned potential PET-OMAD-S v1.0.0, corrected to the DFT points so far, 3 runs (81 atoms): 314 to 399 s each on 8 vCPUs (AMD EPYC, Intel Xeon).", "PBEsol points that settle a minimum, and its search for lower states, in the DFT code, 3 runs (81 atoms): 485 to 509 s each on 16 vCPUs (AMD EPYC, Intel Xeon).", "PBEsol points that settle a saddle, and its search for lower states, in the DFT code, 4 runs (81 atoms): 432 to 1,232 s each on 16 vCPUs (AMD EPYC, Intel Xeon).", "PBEsol single point of a clean slab, with the search for lower states, in the DFT code (80 atoms): 296 s on 16 vCPUs (AMD EPYC).", "PBEsol states of a free atom in the DFT code (1 atoms): 24 s on 8 vCPUs (AMD EPYC).", "PBEsol single points for the adatom's vibrations in the DFT code, 6 runs (81 atoms): 287 to 500 s each on 16 vCPUs (AMD EPYC 9755, Intel Xeon 6975P-C).", "r²SCAN+rVV10 single point of a clean slab, with the search for lower states, in the DFT code (80 atoms): 978 s on 16 vCPUs (AMD EPYC).", "r²SCAN+rVV10 states of a free atom in the DFT code (1 atoms): 54 s on 8 vCPUs (AMD EPYC).", "r²SCAN+rVV10 points that settle a minimum, and its search for lower states, in the DFT code, 3 runs (81 atoms): 1,930 to 3,513 s each on 16 vCPUs (AMD EPYC, Intel Xeon).", "r²SCAN+rVV10 points that settle a saddle, and its search for lower states, in the DFT code, 4 runs (81 atoms): 1,669 to 6,379 s each on 16 vCPUs (AMD EPYC, Intel Xeon).", "RPBE relaxation of a bulk metal in the DFT code (1 atoms): 8 s on 8 vCPUs (AMD EPYC).", "RPBE relaxation of a clean slab, 2 runs (80 atoms): 104 to 449 s each on 16 vCPUs (AMD EPYC).", "RPBE single point of a clean slab, with the search for lower states, in the DFT code (80 atoms): 444 s on 16 vCPUs (AMD EPYC).", "RPBE states of a free atom in the DFT code (1 atoms): 65 s on 8 vCPUs (AMD EPYC).", "RPBE points that settle a minimum, and its search for lower states, in the DFT code, 3 runs (81 atoms): 430 to 484 s each on 16 vCPUs (AMD EPYC).", "RPBE points that settle a saddle, and its search for lower states, in the DFT code, 4 runs (81 atoms): 523 to 563 s each on 16 vCPUs (AMD EPYC)."]}